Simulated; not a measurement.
{"formula": "NbP4O12", "space_group": "C2/c", "property": "band gap and magnetic moments under pressure", "method": {"name": "r²SCAN, from cells of slightly less and more volume with the shape and atoms relaxed, at 0 K", "program": "dft", "known_error": "In our tests of r²SCAN on nine mostly stiff crystals without moments, the gap's dE/d ln V was on average 1.0 eV from the measured one and its dE/dP 7 meV per GPa, though a soft crystal's error per GPa can be many times that, and those tests say nothing of a magnet's slopes."}, "notes": ["The remaining notes are on the crystal's structure and ground state.", "r²SCAN can choose the wrong magnetic order, or give one to a crystal that really has none."], "caution": "Some of these results are doubtful; see the notes after them.", "values": {"gap_slope_with_pressure_meV_per_GPa": 23.4, "gap_slope_with_log_volume_eV": -0.63, "least_direct_gap_slope_with_log_volume_eV": -0.58, "log_moment_slope_with_log_volume": -0.09, "hydrostatic_bulk_modulus_GPa": 27.1}, "structure": {"cell": {"a": 12.141, "b": 8.367, "c": 10.356, "beta": 121.42}, "sites": [["Nb", "4e", 0, 0.0547, 0.25], ["P", "8f", -0.0003, 0.2638, 0.973], ["P", "8f", 0.2009, 0.4844, 0.1871], ["O", "8f", 0.0282, 0.1244, 0.9058], ["O", "8f", 0.0248, 0.2328, 0.4018], ["O", "8f", 0.1131, 0.3616, 0.6602], ["O", "8f", 0.1179, 0.3846, 0.033], ["O", "8f", 0.1856, 0.0432, 0.3251], ["O", "8f", 0.2294, 0.4024, 0.3248]], "relaxed_in": "r²SCAN", "starting_structure": "a calculated one from the Materials Project"}, "ground_state": {"method": "r²SCAN", "program": "dft", "energy_above_hull_meV_per_atom": 16, "band_gap_eV": 0.96, "magnetic_order": "antiferromagnetic", "kind_of_order_is_decided_in_this_method": false}, "notes_on_the_results": {"notes": ["With 2% less and more volume (steps of 0.02 in ln V), and the shape and atoms relaxed, in the same magnetic order, the pressure changes by +0.57 and −0.52 GPa, which is a bulk modulus of 27.1 GPa. Each 1% of volume changes a by 0.22%, b by 0.19% and c by 0.62%, and the angles too.", "The r²SCAN gap changes by +14 meV when squeezed and by −12 meV when stretched, so dE/d ln V is −0.63 eV and dE/dP is 23.4 meV per GPa.", "The least direct gap changes by +10 meV when squeezed and by −13 meV when stretched, so its dE/d ln V is −0.58 eV and its dE/dP is 21.4 meV per GPa.", "The integral of the spin density's size, which is 0.07 μB per atom, changes by +0.15% when squeezed and by −0.20% when stretched, so d ln m/d ln V is −0.09.", "A slope of under 1 eV in the volume is within the method's error, so even its sign is unsure.", "The remaining notes are on the crystal's structure and ground state.", "Learned potentials relaxed some other structures of this formula and put them higher, and DFT didn't calculate them, so one may still be lower.", "The magnetic order is undecided, since the lowest states are too close to rank with confidence.", "The gap depends on the order: in r²SCAN and on the same k-points, another state, with a net moment of 1.0 μB per formula unit, has a gap that is 0.20 eV narrower.", "Without a U, the gap in r²SCAN of a compound with moments on an open d shell can be several times too narrow."]}, "run_times": {"this_property": ["r²SCAN relaxation in a fixed cell, 7 runs (34 atoms, 100 k-points, spin-polarised): from 2.8 min (4 steps) to 6.5 min (6 steps) on 16 vCPUs (Intel Xeon), summing to 31 min.", "r²SCAN single point with band energies, 3 runs (34 atoms, 100 k-points, bands at 35 k-points, spin-polarised): 96 s to 1.8 min each on 16 vCPUs (Intel Xeon), summing to 5.0 min.", "Together these used 9.5 vCPU-hours."]}}